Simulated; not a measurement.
{"material": "amorphous Sn₀.₉Si₀.₁O₂ on 4H-SiC", "family": "amorphous insulators on GaN and silicon carbide", "design": {"channel": "4H-SiC", "host": "Sn", "guest": "Si", "share": 0.1, "nitrogen": 0}, "what": "one periodic stack of amorphous Sn₀.₉Si₀.₁O₂ and 4H-SiC(0001), with two interfaces", "formula": "Sn31C120H24O80Si123", "method": "Quenched from the melt with the learned potential PET-MAD, and partly relaxed in r²SCAN with the channel's inner planes held. The barriers use this stack's line-up, HSE06 edges for the channel, and dielectric-dependent PBE0 edges for the vibrating glass. The channel is two mirrored halves, whose backs are capped with hydrogen and face each other across a gap.", "check_against_measurements": {"summary": "Barriers for holes were compared with 18 photoemission values from three groups, mostly of simple oxides on GaN. A change of insulator within one group's values was 0.63 eV off, against 1.03 eV for predicting no change, but among the metal oxides alone it was hardly better than predicting no change. Barriers for electrons failed the same check (1.6 eV off, no better than no change), and oxynitrides, the interface's own dipole and the other properties are unchecked.", "properties": {"barrier for holes": {"bar": "missed, with an error in a change of 0.63 eV, where 0.5 was allowed and predicting no change gives 1.03", "least_change_taken_as_resolved": "0.65 eV"}}, "failed": {"barrier for electrons": "an error in a change of 1.63 eV, against a bar of 0.50 and 1.60 for predicting no change"}}, "known_limit": "Against 12 measured cases on GaN and SiC, ten of this method's conduction edges were within about 0.8 eV, as often high as low. MgO's was about 3 eV too low, and that of an oxide of Al and Ti 1.5 eV too high. So a change in the barrier for electrons between insulators was no better than predicting none.", "caveats": ["By our own rule, a cell is partly crystallised if its cations' strongest Bragg peak is over half a perfect crystal's. Glassy ones have 0.15 to 0.4 of it, and some lie between.", "The hybrid's gaps of these glasses can miss those of real films by about 2 eV either way. Silica's is 9.9 eV against a measured 8.9 (Afanas'ev and Stesmans, 2000), and MgO's barriers on GaN are 2.3 eV for holes and 0.1 for electrons, against a measured 1.2 and 2.8 (Supardan and colleagues, 2019)."], "quench_ps": 13.8, "partly_crystallised": false, "strongest_bragg_peak_of_the_cations": 0.269, "barriers_ev": {"electrons": -2.07, "holes": 2.408}, "r2scan_gap_at_one_k_point_ev": 0.746, "largest_force_left_ev_angstrom": 0.068, "structure_from_learned_potential": {"lattice_angstrom": [[9.228, 5.328, 0.0], [-9.228, 5.328, 0.0], [0.0, 0.0, 45.625]], "sites_fractional": [["Si", 0.0041, 0.5037, 0.6025], ["Si", 0.1723, 0.838, 0.6016], ["Si", 0.0033, 0.0075, 0.6023], ["Si", 0.169, 0.3402, 0.5987], ["Si", 0.3365, 0.6712, 0.6001], ["Si", 0.3285, 0.1727, 0.6043], ["Si", 0.503, 0.5079, 0.6011], ["Si", 0.6676, 0.838, 0.6001], ["Si", 0.5042, 0.0082, 0.6002], ["Si", 0.6676, 0.3363, 0.6005], ["Si", 0.8388, 0.677, 0.6018], ["Si", 0.8325, 0.1712, 0.5996], ["C", 0.1692, 0.6697, 0.5873], ["C", 0.3356, 0.0078, 0.5882], ["C", 0.1669, 0.1715, 0.5867], ["C", 0.337, 0.506, 0.5859], ["C", 0.501, 0.8387, 0.5865], ["C", 0.4993, 0.3378, 0.5888], ["C", 0.6707, 0.6719, 0.5867], ["C", 0.8348, 0.0035, 0.5874], ["C", 0.668, 0.1719, 0.5849], ["C", 0.8367, 0.5064, 0.5886], ["C", 0.0051, 0.8404, 0.5878], ["C", 0.0003, 0.3376, 0.5865], ["Si", 0.167, 0.667, 0.5459], ["Si", 0.3336, 0.0019, 0.5464], ["Si", 0.1668, 0.1669, 0.5458], ["Si", 0.3342, 0.5011, 0.5452], ["Si", 0.4999, 0.8343, 0.5454], ["Si", 0.4991, 0.3336, 0.5465], ["Si", 0.6675, 0.6673, 0.5456], ["Si", 0.8337, 0.0004, 0.5458], ["Si", 0.6666, 0.1674, 0.5448], ["Si", 0.8342, 0.5013, 0.5464], ["Si", 0.001, 0.8347, 0.5462], ["Si", 0.9997, 0.3342, 0.5454], ["C", 0.1667, 0.5, 0.5318], ["C", 0.3333, 0.8333, 0.5318], ["C", 0.1667, 1.0, 0.5318], ["C", 0.3333, 0.3333, 0.5318], ["C", 0.5, 0.6667, 0.5318], ["C", 0.5, 0.1667, 0.5318], ["C", 0.6667, 0.5, 0.5318], ["C", 0.8333, 0.8333, 0.5318], ["C", 0.6667, 1.0, 0.5318], ["C", 0.8333, 0.3333, 0.5318], ["C", 0.0, 0.6667, 0.5318], ["C", 0.0, 0.1667, 0.5318], ["Si", 0.1667, 0.5, 0.4903], ["Si", 0.3333, 0.8333, 0.4903], ["Si", 0.1667, 1.0, 0.4903], ["Si", 0.3333, 0.3333, 0.4903], ["Si", 0.5, 0.6667, 0.4903], ["Si", 0.5, 0.1667, 0.4903], ["Si", 0.6667, 0.5, 0.4903], ["Si", 0.8333, 0.8333, 0.4903], ["Si", 0.6667, 1.0, 0.4903], ["Si", 0.8333, 0.3333, 0.4903], ["Si", 0.0, 0.6667, 0.4903], ["Si", 0.0, 0.1667, 0.4903], ["C", 0.1667, 0.6667, 0.4764], ["C", 0.3333, 0.0, 0.4764], ["C", 0.1667, 0.1667, 0.4764], ["C", 0.3333, 0.5, 0.4764], ["C", 0.5, 0.8333, 0.4764], ["C", 0.5, 0.3333, 0.4764], ["C", 0.6667, 0.6667, 0.4764], ["C", 0.8333, 0.0, 0.4764], ["C", 0.6667, 0.1667, 0.4764], ["C", 0.8333, 0.5, 0.4764], ["C", 0.0, 0.8333, 0.4764], ["C", 0.0, 0.3333, 0.4764], ["Si", 0.1667, 0.6667, 0.4351], ["Si", 0.3333, 0.0, 0.4351], ["Si", 0.1667, 0.1667, 0.4351], ["Si", 0.3333, 0.5, 0.4351], ["Si", 0.5, 0.8333, 0.4351], ["Si", 0.5, 0.3333, 0.4351], ["Si", 0.6667, 0.6667, 0.4351], ["Si", 0.8333, 0.0, 0.4351], ["Si", 0.6667, 0.1667, 0.4351], ["Si", 0.8333, 0.5, 0.4351], ["Si", 0.0, 0.8333, 0.4351], ["Si", 0.0, 0.3333, 0.4351], ["C", 1.0, 0.5, 0.4214], ["C", 0.1667, 0.8333, 0.4214], ["C", 0.0, 0.0, 0.4214], ["C", 0.1667, 0.3333, 0.4214], ["C", 0.3333, 0.6667, 0.4214], ["C", 0.3333, 0.1667, 0.4214], ["C", 0.5, 0.5, 0.4214], ["C", 0.6667, 0.8333, 0.4214], ["C", 0.5, 1.0, 0.4214], ["C", 0.6667, 0.3333, 0.4214], ["C", 0.8333, 0.6667, 0.4214], ["C", 0.8333, 0.1667, 0.4214], ["Si", 1.0, 0.5, 0.3799], ["Si", 0.1667, 0.8333, 0.3799], ["Si", 0.0, 0.0, 0.3799], ["Si", 0.1667, 0.3333, 0.3799], ["Si", 0.3333, 0.6667, 0.3799], ["Si", 0.3333, 0.1667, 0.3799], ["Si", 0.5, 0.5, 0.3799], ["Si", 0.6667, 0.8333, 0.3799], ["Si", 0.5, 1.0, 0.3799], ["Si", 0.6667, 0.3333, 0.3799], ["Si", 0.8333, 0.6667, 0.3799], ["Si", 0.8333, 0.1667, 0.3799], ["C", 0.1667, 0.6667, 0.3661], ["C", 0.3333, 0.0, 0.3661], ["C", 0.1667, 0.1667, 0.3661], ["C", 0.3333, 0.5, 0.3661], ["C", 0.5, 0.8333, 0.3661], ["C", 0.5, 0.3333, 0.3661], ["C", 0.6667, 0.6667, 0.3661], ["C", 0.8333, 0.0, 0.3661], ["C", 0.6667, 0.1667, 0.3661], ["C", 0.8333, 0.5, 0.3661], ["C", 0.0, 0.8333, 0.3661], ["C", 0.0, 0.3333, 0.3661], ["H", 0.1667, 0.6667, 0.3426], ["H", 0.3333, 0.0, 0.3426], ["H", 0.1667, 0.1667, 0.3426], ["H", 0.3333, 0.5, 0.3426], ["H", 0.5, 0.8333, 0.3426], ["H", 0.5, 0.3333, 0.3426], ["H", 0.6667, 0.6667, 0.3426], ["H", 0.8333, 0.0, 0.3426], ["H", 0.6667, 0.1667, 0.3426], ["H", 0.8333, 0.5, 0.3426], ["H", 0.0, 0.8333, 0.3426], ["H", 0.0, 0.3333, 0.3426], ["Si", 0.9982, 0.5012, 0.9998], ["Si", 0.1634, 0.8312, 0.9986], ["Si", 0.9964, 0.008, 0.9962], ["Si", 0.1643, 0.3327, 0.9994], ["Si", 0.3309, 0.6652, 0.9997], ["Si", 0.3269, 0.1597, 0.9995], ["Si", 0.497, 0.499, 0.0012], ["Si", 0.6658, 0.8348, 0.0009], ["Si", 0.4964, 0.999, 0.0013], ["Si", 0.6633, 0.3319, 0.0024], ["Si", 0.8252, 0.6591, 0.9976], ["Si", 0.8323, 0.1691, 0.0025], ["C", 0.1651, 0.6667, 0.0134], ["C", 0.3289, 0.9959, 0.0143], ["C", 0.1639, 0.1661, 0.0133], ["C", 0.3306, 0.4994, 0.0139], ["C", 0.4969, 0.8322, 0.0141], ["C", 0.4949, 0.3305, 0.0139], ["C", 0.6648, 0.6661, 0.0141], ["C", 0.8317, 0.0013, 0.0141], ["C", 0.6635, 0.1653, 0.015], ["C", 0.8312, 0.499, 0.0143], ["C", 0.9947, 0.8337, 0.0102], ["C", 0.9996, 0.3353, 0.0144], ["Si", 0.1666, 0.6669, 0.0548], ["Si", 0.3319, 0.9988, 0.0552], ["Si", 0.1658, 0.1661, 0.0545], ["Si", 0.3327, 0.4998, 0.055], ["Si", 0.4991, 0.8328, 0.0552], ["Si", 0.4986, 0.3328, 0.0552], ["Si", 0.667, 0.6667, 0.055], ["Si", 0.8338, 0.0, 0.0551], ["Si", 0.6662, 0.1663, 0.0559], ["Si", 0.8334, 0.5005, 0.0552], ["Si", 0.9988, 0.8339, 0.0534], ["Si", 0.0004, 0.334, 0.0553], ["C", 0.1667, 0.5, 0.0689], ["C", 0.3333, 0.8333, 0.0689], ["C", 0.1667, 1.0, 0.0689], ["C", 0.3333, 0.3333, 0.0689], ["C", 0.5, 0.6667, 0.0689], ["C", 0.5, 0.1667, 0.0689], ["C", 0.6667, 0.5, 0.0689], ["C", 0.8333, 0.8333, 0.0689], ["C", 0.6667, 1.0, 0.0689], ["C", 0.8333, 0.3333, 0.0689], ["C", 0.0, 0.6667, 0.0689], ["C", 0.0, 0.1667, 0.0689], ["Si", 0.1667, 0.5, 0.1104], ["Si", 0.3333, 0.8333, 0.1104], ["Si", 0.1667, 1.0, 0.1104], ["Si", 0.3333, 0.3333, 0.1104], ["Si", 0.5, 0.6667, 0.1104], ["Si", 0.5, 0.1667, 0.1104], ["Si", 0.6667, 0.5, 0.1104], ["Si", 0.8333, 0.8333, 0.1104], ["Si", 0.6667, 1.0, 0.1104], ["Si", 0.8333, 0.3333, 0.1104], ["Si", 0.0, 0.6667, 0.1104], ["Si", 0.0, 0.1667, 0.1104], ["C", 0.1667, 0.6667, 0.1242], ["C", 0.3333, 0.0, 0.1242], ["C", 0.1667, 0.1667, 0.1242], ["C", 0.3333, 0.5, 0.1242], ["C", 0.5, 0.8333, 0.1242], ["C", 0.5, 0.3333, 0.1242], ["C", 0.6667, 0.6667, 0.1242], ["C", 0.8333, 0.0, 0.1242], ["C", 0.6667, 0.1667, 0.1242], ["C", 0.8333, 0.5, 0.1242], ["C", 0.0, 0.8333, 0.1242], ["C", 0.0, 0.3333, 0.1242], ["Si", 0.1667, 0.6667, 0.1656], ["Si", 0.3333, 0.0, 0.1656], ["Si", 0.1667, 0.1667, 0.1656], ["Si", 0.3333, 0.5, 0.1656], ["Si", 0.5, 0.8333, 0.1656], ["Si", 0.5, 0.3333, 0.1656], ["Si", 0.6667, 0.6667, 0.1656], ["Si", 0.8333, 0.0, 0.1656], ["Si", 0.6667, 0.1667, 0.1656], ["Si", 0.8333, 0.5, 0.1656], ["Si", 0.0, 0.8333, 0.1656], ["Si", 0.0, 0.3333, 0.1656], ["C", 1.0, 0.5, 0.1792], ["C", 0.1667, 0.8333, 0.1792], ["C", 0.0, 0.0, 0.1792], ["C", 0.1667, 0.3333, 0.1792], ["C", 0.3333, 0.6667, 0.1792], ["C", 0.3333, 0.1667, 0.1792], ["C", 0.5, 0.5, 0.1792], ["C", 0.6667, 0.8333, 0.1792], ["C", 0.5, 1.0, 0.1792], ["C", 0.6667, 0.3333, 0.1792], ["C", 0.8333, 0.6667, 0.1792], ["C", 0.8333, 0.1667, 0.1792], ["Si", 1.0, 0.5, 0.2207], ["Si", 0.1667, 0.8333, 0.2207], ["Si", 0.0, 0.0, 0.2207], ["Si", 0.1667, 0.3333, 0.2207], ["Si", 0.3333, 0.6667, 0.2207], ["Si", 0.3333, 0.1667, 0.2207], ["Si", 0.5, 0.5, 0.2207], ["Si", 0.6667, 0.8333, 0.2207], ["Si", 0.5, 1.0, 0.2207], ["Si", 0.6667, 0.3333, 0.2207], ["Si", 0.8333, 0.6667, 0.2207], ["Si", 0.8333, 0.1667, 0.2207], ["C", 0.1667, 0.6667, 0.2346], ["C", 0.3333, 0.0, 0.2346], ["C", 0.1667, 0.1667, 0.2346], ["C", 0.3333, 0.5, 0.2346], ["C", 0.5, 0.8333, 0.2346], ["C", 0.5, 0.3333, 0.2346], ["C", 0.6667, 0.6667, 0.2346], ["C", 0.8333, 0.0, 0.2346], ["C", 0.6667, 0.1667, 0.2346], ["C", 0.8333, 0.5, 0.2346], ["C", 0.0, 0.8333, 0.2346], ["C", 0.0, 0.3333, 0.2346], ["H", 0.1667, 0.6667, 0.258], ["H", 0.3333, 0.0, 0.258], ["H", 0.1667, 0.1667, 0.258], ["H", 0.3333, 0.5, 0.258], ["H", 0.5, 0.8333, 0.258], ["H", 0.5, 0.3333, 0.258], ["H", 0.6667, 0.6667, 0.258], ["H", 0.8333, 0.0, 0.258], ["H", 0.6667, 0.1667, 0.258], ["H", 0.8333, 0.5, 0.258], ["H", 0.0, 0.8333, 0.258], ["H", 0.0, 0.3333, 0.258], ["O", 0.1593, 0.337, 0.9641], ["O", 0.7868, 0.402, 0.8495], ["Sn", 0.3278, 0.2573, 0.8908], ["Si", 0.8608, 0.7122, 0.6724], ["O", 0.6008, 0.0722, 0.8552], ["O", 0.23, 0.0494, 0.9022], ["Sn", 0.0765, 0.7558, 0.8644], ["O", 0.6053, 0.621, 0.7362], ["Sn", 0.6298, 0.4411, 0.8322], ["Sn", 0.0031, 0.893, 0.727], ["Sn", 0.1549, 0.4103, 0.8726], ["O", 0.2814, 0.0952, 0.8025], ["Sn", 0.3071, 0.3084, 0.7222], ["O", 0.1561, 0.7401, 0.7829], ["O", 0.748, 0.357, 0.9142], ["O", 0.6619, 0.8372, 0.9654], ["O", 0.6553, 0.3215, 0.9664], ["O", 0.5057, 0.0629, 0.9106], ["O", 0.1713, 0.8236, 0.9624], ["O", 0.5183, 0.7782, 0.9063], ["O", 0.8907, 0.4317, 0.7879], ["Sn", 0.6133, 0.931, 0.8175], ["O", 0.5292, 0.0273, 0.6358], ["O", 0.4948, 0.3122, 0.7175], ["Sn", 0.4456, 0.8874, 0.8831], ["Sn", 0.9911, 0.4627, 0.8267], ["Sn", 0.6571, 0.82, 0.7144], ["O", 0.2784, 0.801, 0.9138], ["O", 0.1759, 0.2137, 0.8478], ["O", 0.805, 0.1492, 0.9121], ["O", 0.7443, 0.0927, 0.7877], ["O", 0.3739, 0.0044, 0.6873], ["O", 0.3145, 0.1358, 0.9647], ["Sn", 0.8849, 0.0001, 0.7825], ["Sn", 0.6681, 0.1696, 0.9404], ["Sn", 0.1408, 0.1831, 0.6635], ["O", 0.6982, 0.6194, 0.8542], ["O", 0.3554, 0.6695, 0.6366], ["O", 0.475, 0.312, 0.9213], ["Sn", 0.2215, 0.8147, 0.6774], ["O", 0.1688, 0.4343, 0.8231], ["Si", 0.6717, 0.1741, 0.6491], ["O", 0.979, 0.8765, 0.7772], ["O", 0.5067, 0.5365, 0.6367], ["O", 0.5765, 0.9397, 0.7255], ["O", 0.9434, 0.2794, 0.8565], ["O", 0.0046, 0.2493, 0.6807], ["O", 0.6662, 0.3144, 0.6358], ["Sn", 0.0983, 0.6203, 0.9293], ["O", 0.6335, 0.6283, 0.9158], ["O", 0.8127, 0.1733, 0.6349], ["O", 0.0279, 0.7974, 0.6867], ["Sn", 0.5402, 0.5806, 0.7789], ["O", 0.1905, 0.6289, 0.6915], ["O", 0.123, 0.5835, 0.8622], ["O", 0.5012, 0.5043, 0.9651], ["O", 0.0031, 0.0176, 0.6378], ["O", 0.4996, 0.0121, 0.9652], ["O", 0.1826, 0.8343, 0.6365], ["O", 0.8321, 0.1829, 0.9664], ["Sn", 0.1198, 0.4506, 0.6682], ["O", 0.2854, 0.3929, 0.6859], ["O", 0.351, 0.4558, 0.8848], ["O", 0.2006, 0.9313, 0.7354], ["O", 0.9857, 0.679, 0.9035], ["Sn", 0.6977, 0.4885, 0.7232], ["Sn", 0.3104, 0.9937, 0.9353], ["O", 0.7648, 0.5478, 0.6835], ["O", 0.0171, 0.5068, 0.638], ["O", 0.8306, 0.978, 0.8261], ["O", 0.6158, 0.7895, 0.7876], ["Sn", 0.6982, 0.246, 0.7759], ["Sn", 0.2331, 0.2927, 0.8053], ["O", 0.4401, 0.9503, 0.806], ["O", 0.7279, 0.3213, 0.7355], ["O", 0.0826, 0.4331, 0.9141], ["O", 0.9964, 0.5068, 0.9644], ["Sn", 0.4172, 0.0905, 0.833], ["O", 0.9702, 0.6449, 0.8271], ["O", 0.8865, 0.6574, 0.7399], ["O", 0.0886, 0.1984, 0.8979], ["O", 0.4466, 0.4491, 0.8149], ["O", 0.3355, 0.6625, 0.9634], ["O", 0.3063, 0.1784, 0.6394], ["O", 0.814, 0.9255, 0.8868], ["O", 0.0668, 0.1855, 0.7791], ["Sn", 0.0003, 0.2079, 0.9365], ["O", 0.5096, 0.6961, 0.6848], ["O", 0.8485, 0.7009, 0.6374], ["O", 0.8185, 0.8199, 0.6906], ["O", 0.1452, 0.1119, 0.7067], ["O", 0.5828, 0.259, 0.8085], ["Sn", 0.7637, 0.2509, 0.8777], ["O", 0.8042, 0.628, 0.9625], ["Sn", 0.9809, 0.0415, 0.8617], ["Sn", 0.5382, 0.1024, 0.7143], ["Sn", 0.2887, 0.9456, 0.774], ["O", 0.0439, 0.9076, 0.8501], ["O", 0.7107, 0.5534, 0.7915], ["Sn", 0.5097, 0.6751, 0.9429], ["O", 0.4688, 0.2648, 0.8583], ["O", 0.6459, 0.821, 0.6358], ["O", 0.8463, 0.9467, 0.739], ["O", 0.1754, 0.3519, 0.6342], ["O", 0.4881, 0.0996, 0.7568], ["O", 0.3, 0.905, 0.8581], ["O", 0.3428, 0.4, 0.763], ["Si", 0.5062, 0.679, 0.6503], ["Sn", 0.9421, 0.6692, 0.7834], ["O", 0.6844, 0.186, 0.6835], ["Sn", 0.6597, 0.4721, 0.9349], ["Sn", 0.6472, 0.7357, 0.8779], ["O", 0.5216, 0.7929, 0.8517], ["O", 0.9889, 0.0375, 0.9614]]}, "structure_after_r2scan": {"lattice_angstrom": [[9.228, 5.328, 0.0], [-9.228, 5.328, 0.0], [0.0, 0.0, 45.625]], "sites_fractional": [["Si", 0.0004, 0.5016, 0.6007], ["Si", 0.1719, 0.8366, 0.601], ["Si", 0.0024, 0.0047, 0.602], ["Si", 0.1677, 0.3364, 0.5995], ["Si", 0.3361, 0.6705, 0.6], ["Si", 0.3289, 0.1688, 0.603], ["Si", 0.5013, 0.505, 0.6008], ["Si", 0.6668, 0.8351, 0.6003], ["Si", 0.5026, 0.0045, 0.5994], ["Si", 0.6655, 0.3339, 0.5997], ["Si", 0.8377, 0.6717, 0.6013], ["Si", 0.8325, 0.1701, 0.5992], ["C", 0.1681, 0.6679, 0.5873], ["C", 0.3353, 0.0048, 0.5875], ["C", 0.1664, 0.1697, 0.5867], ["C", 0.3346, 0.5035, 0.5866], ["C", 0.5008, 0.8363, 0.5864], ["C", 0.4986, 0.3361, 0.5883], ["C", 0.6702, 0.6695, 0.587], ["C", 0.8335, 0.0019, 0.5878], ["C", 0.6673, 0.1694, 0.5849], ["C", 0.834, 0.5029, 0.5877], ["C", 0.0037, 0.8373, 0.5879], ["C", 0.0006, 0.3359, 0.5866], ["Si", 0.1671, 0.6667, 0.5456], ["Si", 0.3335, 0.0013, 0.5459], ["Si", 0.1666, 0.1668, 0.5457], ["Si", 0.3335, 0.5005, 0.5453], ["Si", 0.4999, 0.8338, 0.5452], ["Si", 0.4991, 0.3336, 0.5461], ["Si", 0.6676, 0.667, 0.5457], ["Si", 0.8333, 1.0, 0.5458], ["Si", 0.6665, 0.1669, 0.5446], ["Si", 0.8334, 0.5006, 0.5458], ["Si", 0.0008, 0.8343, 0.5461], ["Si", 0.9999, 0.3337, 0.5453], ["C", 0.1667, 0.5, 0.5318], ["C", 0.3333, 0.8333, 0.5318], ["C", 0.1667, 1.0, 0.5318], ["C", 0.3333, 0.3333, 0.5318], ["C", 0.5, 0.6667, 0.5318], ["C", 0.5, 0.1667, 0.5318], ["C", 0.6667, 0.5, 0.5318], ["C", 0.8333, 0.8333, 0.5318], ["C", 0.6667, 1.0, 0.5318], ["C", 0.8333, 0.3333, 0.5318], ["C", 0.0, 0.6667, 0.5318], ["C", 0.0, 0.1667, 0.5318], ["Si", 0.1667, 0.5, 0.4903], ["Si", 0.3333, 0.8333, 0.4903], ["Si", 0.1667, 1.0, 0.4903], ["Si", 0.3333, 0.3333, 0.4903], ["Si", 0.5, 0.6667, 0.4903], ["Si", 0.5, 0.1667, 0.4903], ["Si", 0.6667, 0.5, 0.4903], ["Si", 0.8333, 0.8333, 0.4903], ["Si", 0.6667, 1.0, 0.4903], ["Si", 0.8333, 0.3333, 0.4903], ["Si", 0.0, 0.6667, 0.4903], ["Si", 0.0, 0.1667, 0.4903], ["C", 0.1667, 0.6667, 0.4764], ["C", 0.3333, 0.0, 0.4764], ["C", 0.1667, 0.1667, 0.4764], ["C", 0.3333, 0.5, 0.4764], ["C", 0.5, 0.8333, 0.4764], ["C", 0.5, 0.3333, 0.4764], ["C", 0.6667, 0.6667, 0.4764], ["C", 0.8333, 0.0, 0.4764], ["C", 0.6667, 0.1667, 0.4764], ["C", 0.8333, 0.5, 0.4764], ["C", 0.0, 0.8333, 0.4764], ["C", 0.0, 0.3333, 0.4764], ["Si", 0.1667, 0.6667, 0.4351], ["Si", 0.3333, 0.0, 0.4351], ["Si", 0.1667, 0.1667, 0.4351], ["Si", 0.3333, 0.5, 0.4351], ["Si", 0.5, 0.8333, 0.4351], ["Si", 0.5, 0.3333, 0.4351], ["Si", 0.6667, 0.6667, 0.4351], ["Si", 0.8333, 0.0, 0.4351], ["Si", 0.6667, 0.1667, 0.4351], ["Si", 0.8333, 0.5, 0.4351], ["Si", 0.0, 0.8333, 0.4351], ["Si", 0.0, 0.3333, 0.4351], ["C", 1.0, 0.5, 0.4214], ["C", 0.1667, 0.8333, 0.4214], ["C", 0.0, 0.0, 0.4214], ["C", 0.1667, 0.3333, 0.4214], ["C", 0.3333, 0.6667, 0.4214], ["C", 0.3333, 0.1667, 0.4214], ["C", 0.5, 0.5, 0.4214], ["C", 0.6667, 0.8333, 0.4214], ["C", 0.5, 1.0, 0.4214], ["C", 0.6667, 0.3333, 0.4214], ["C", 0.8333, 0.6667, 0.4214], ["C", 0.8333, 0.1667, 0.4214], ["Si", 1.0, 0.5, 0.3799], ["Si", 0.1667, 0.8333, 0.3799], ["Si", 0.0, 0.0, 0.3799], ["Si", 0.1667, 0.3333, 0.3799], ["Si", 0.3333, 0.6667, 0.3799], ["Si", 0.3333, 0.1667, 0.3799], ["Si", 0.5, 0.5, 0.3799], ["Si", 0.6667, 0.8333, 0.3799], ["Si", 0.5, 1.0, 0.3799], ["Si", 0.6667, 0.3333, 0.3799], ["Si", 0.8333, 0.6667, 0.3799], ["Si", 0.8333, 0.1667, 0.3799], ["C", 0.1667, 0.6667, 0.3661], ["C", 0.3333, 0.0, 0.3661], ["C", 0.1667, 0.1667, 0.3661], ["C", 0.3333, 0.5, 0.3661], ["C", 0.5, 0.8333, 0.3661], ["C", 0.5, 0.3333, 0.3661], ["C", 0.6667, 0.6667, 0.3661], ["C", 0.8333, 0.0, 0.3661], ["C", 0.6667, 0.1667, 0.3661], ["C", 0.8333, 0.5, 0.3661], ["C", 0.0, 0.8333, 0.3661], ["C", 0.0, 0.3333, 0.3661], ["H", 0.1667, 0.6667, 0.3426], ["H", 0.3333, 0.0, 0.3426], ["H", 0.1667, 0.1667, 0.3426], ["H", 0.3333, 0.5, 0.3426], ["H", 0.5, 0.8333, 0.3426], ["H", 0.5, 0.3333, 0.3426], ["H", 0.6667, 0.6667, 0.3426], ["H", 0.8333, 0.0, 0.3426], ["H", 0.6667, 0.1667, 0.3426], ["H", 0.8333, 0.5, 0.3426], ["H", 0.0, 0.8333, 0.3426], ["H", 0.0, 0.3333, 0.3426], ["Si", 0.9989, 0.4972, 0.0002], ["Si", 0.1652, 0.828, 0.9987], ["Si", 0.9981, 0.0038, 0.9966], ["Si", 0.1659, 0.3296, 0.9999], ["Si", 0.3316, 0.6617, 0.9996], ["Si", 0.3278, 0.1569, 0.9992], ["Si", 0.4985, 0.4953, 0.0013], ["Si", 0.6669, 0.8325, 0.0007], ["Si", 0.4981, 0.9971, 0.0015], ["Si", 0.6653, 0.3291, 0.0025], ["Si", 0.8274, 0.6568, 0.9978], ["Si", 0.8343, 0.1663, 0.0027], ["C", 0.1661, 0.6636, 0.0133], ["C", 0.3302, 0.9937, 0.014], ["C", 0.1653, 0.1632, 0.0133], ["C", 0.3324, 0.4971, 0.0136], ["C", 0.4977, 0.8297, 0.0136], ["C", 0.4963, 0.3275, 0.0135], ["C", 0.6661, 0.664, 0.0137], ["C", 0.8329, 0.9983, 0.0139], ["C", 0.6653, 0.1629, 0.0149], ["C", 0.8324, 0.4965, 0.0142], ["C", 0.9968, 0.831, 0.01], ["C", 0.0009, 0.3326, 0.0144], ["Si", 0.1669, 0.6664, 0.0549], ["Si", 0.3321, 0.9984, 0.0552], ["Si", 0.1661, 0.1656, 0.0546], ["Si", 0.333, 0.4995, 0.0551], ["Si", 0.499, 0.8323, 0.0552], ["Si", 0.4987, 0.3322, 0.0552], ["Si", 0.6671, 0.6664, 0.055], ["Si", 0.8338, 0.9995, 0.0552], ["Si", 0.6664, 0.1659, 0.0559], ["Si", 0.8335, 0.4999, 0.0553], ["Si", 0.9992, 0.8333, 0.0536], ["Si", 0.0005, 0.3335, 0.0554], ["C", 0.1667, 0.5, 0.0689], ["C", 0.3333, 0.8333, 0.0689], ["C", 0.1667, 1.0, 0.0689], ["C", 0.3333, 0.3333, 0.0689], ["C", 0.5, 0.6667, 0.0689], ["C", 0.5, 0.1667, 0.0689], ["C", 0.6667, 0.5, 0.0689], ["C", 0.8333, 0.8333, 0.0689], ["C", 0.6667, 1.0, 0.0689], ["C", 0.8333, 0.3333, 0.0689], ["C", 0.0, 0.6667, 0.0689], ["C", 0.0, 0.1667, 0.0689], ["Si", 0.1667, 0.5, 0.1104], ["Si", 0.3333, 0.8333, 0.1104], ["Si", 0.1667, 1.0, 0.1104], ["Si", 0.3333, 0.3333, 0.1104], ["Si", 0.5, 0.6667, 0.1104], ["Si", 0.5, 0.1667, 0.1104], ["Si", 0.6667, 0.5, 0.1104], ["Si", 0.8333, 0.8333, 0.1104], ["Si", 0.6667, 1.0, 0.1104], ["Si", 0.8333, 0.3333, 0.1104], ["Si", 0.0, 0.6667, 0.1104], ["Si", 0.0, 0.1667, 0.1104], ["C", 0.1667, 0.6667, 0.1242], ["C", 0.3333, 0.0, 0.1242], ["C", 0.1667, 0.1667, 0.1242], ["C", 0.3333, 0.5, 0.1242], ["C", 0.5, 0.8333, 0.1242], ["C", 0.5, 0.3333, 0.1242], ["C", 0.6667, 0.6667, 0.1242], ["C", 0.8333, 0.0, 0.1242], ["C", 0.6667, 0.1667, 0.1242], ["C", 0.8333, 0.5, 0.1242], ["C", 0.0, 0.8333, 0.1242], ["C", 0.0, 0.3333, 0.1242], ["Si", 0.1667, 0.6667, 0.1656], ["Si", 0.3333, 0.0, 0.1656], ["Si", 0.1667, 0.1667, 0.1656], ["Si", 0.3333, 0.5, 0.1656], ["Si", 0.5, 0.8333, 0.1656], ["Si", 0.5, 0.3333, 0.1656], ["Si", 0.6667, 0.6667, 0.1656], ["Si", 0.8333, 0.0, 0.1656], ["Si", 0.6667, 0.1667, 0.1656], ["Si", 0.8333, 0.5, 0.1656], ["Si", 0.0, 0.8333, 0.1656], ["Si", 0.0, 0.3333, 0.1656], ["C", 1.0, 0.5, 0.1792], ["C", 0.1667, 0.8333, 0.1792], ["C", 0.0, 0.0, 0.1792], ["C", 0.1667, 0.3333, 0.1792], ["C", 0.3333, 0.6667, 0.1792], ["C", 0.3333, 0.1667, 0.1792], ["C", 0.5, 0.5, 0.1792], ["C", 0.6667, 0.8333, 0.1792], ["C", 0.5, 1.0, 0.1792], ["C", 0.6667, 0.3333, 0.1792], ["C", 0.8333, 0.6667, 0.1792], ["C", 0.8333, 0.1667, 0.1792], ["Si", 1.0, 0.5, 0.2207], ["Si", 0.1667, 0.8333, 0.2207], ["Si", 0.0, 0.0, 0.2207], ["Si", 0.1667, 0.3333, 0.2207], ["Si", 0.3333, 0.6667, 0.2207], ["Si", 0.3333, 0.1667, 0.2207], ["Si", 0.5, 0.5, 0.2207], ["Si", 0.6667, 0.8333, 0.2207], ["Si", 0.5, 1.0, 0.2207], ["Si", 0.6667, 0.3333, 0.2207], ["Si", 0.8333, 0.6667, 0.2207], ["Si", 0.8333, 0.1667, 0.2207], ["C", 0.1667, 0.6667, 0.2346], ["C", 0.3333, 0.0, 0.2346], ["C", 0.1667, 0.1667, 0.2346], ["C", 0.3333, 0.5, 0.2346], ["C", 0.5, 0.8333, 0.2346], ["C", 0.5, 0.3333, 0.2346], ["C", 0.6667, 0.6667, 0.2346], ["C", 0.8333, 0.0, 0.2346], ["C", 0.6667, 0.1667, 0.2346], ["C", 0.8333, 0.5, 0.2346], ["C", 0.0, 0.8333, 0.2346], ["C", 0.0, 0.3333, 0.2346], ["H", 0.1667, 0.6667, 0.258], ["H", 0.3333, 0.0, 0.258], ["H", 0.1667, 0.1667, 0.258], ["H", 0.3333, 0.5, 0.258], ["H", 0.5, 0.8333, 0.258], ["H", 0.5, 0.3333, 0.258], ["H", 0.6667, 0.6667, 0.258], ["H", 0.8333, 0.0, 0.258], ["H", 0.6667, 0.1667, 0.258], ["H", 0.8333, 0.5, 0.258], ["H", 0.0, 0.8333, 0.258], ["H", 0.0, 0.3333, 0.258], ["O", 0.164, 0.3321, 0.9644], ["O", 0.8133, 0.3979, 0.8486], ["Sn", 0.3454, 0.2411, 0.8896], ["Si", 0.8656, 0.6747, 0.6719], ["O", 0.6178, 0.0622, 0.857], ["O", 0.2421, 0.0357, 0.9019], ["Sn", 0.0982, 0.7303, 0.8648], ["O", 0.6092, 0.5763, 0.7347], ["Sn", 0.6471, 0.421, 0.8318], ["Sn", 0.0107, 0.8569, 0.7247], ["Sn", 0.1642, 0.3898, 0.8751], ["O", 0.3031, 0.0743, 0.8052], ["Sn", 0.298, 0.2085, 0.7254], ["O", 0.1717, 0.7291, 0.7684], ["O", 0.7578, 0.35, 0.9136], ["O", 0.6627, 0.835, 0.9649], ["O", 0.6625, 0.317, 0.9663], ["O", 0.5181, 0.055, 0.9108], ["O", 0.1779, 0.8177, 0.9623], ["O", 0.5178, 0.7523, 0.9051], ["O", 0.9118, 0.4042, 0.7875], ["Sn", 0.6189, 0.8866, 0.8141], ["O", 0.5279, 0.022, 0.6354], ["O", 0.5043, 0.2516, 0.7172], ["Sn", 0.4649, 0.8811, 0.8842], ["Sn", 0.0168, 0.4403, 0.8259], ["Sn", 0.6656, 0.7842, 0.7151], ["O", 0.2941, 0.7965, 0.9141], ["O", 0.1883, 0.1752, 0.8484], ["O", 0.8161, 0.1415, 0.9122], ["O", 0.7555, 0.0561, 0.7866], ["O", 0.3488, 0.9164, 0.697], ["O", 0.315, 0.1304, 0.9641], ["Sn", 0.9046, 0.9661, 0.783], ["Sn", 0.6782, 0.1662, 0.9406], ["Sn", 0.1503, 0.1654, 0.6639], ["O", 0.7071, 0.5979, 0.8541], ["O", 0.3573, 0.6779, 0.6375], ["O", 0.488, 0.3023, 0.921], ["Sn", 0.2213, 0.7574, 0.6715], ["O", 0.1853, 0.4014, 0.8226], ["Si", 0.6665, 0.1705, 0.6481], ["O", 0.9939, 0.8409, 0.7792], ["O", 0.4991, 0.531, 0.6365], ["O", 0.6233, 0.9362, 0.7231], ["O", 0.9579, 0.2658, 0.8567], ["O", 0.0021, 0.2151, 0.6835], ["O", 0.6607, 0.3098, 0.6352], ["Sn", 0.1253, 0.6158, 0.9324], ["O", 0.6438, 0.6186, 0.9161], ["O", 0.8176, 0.1832, 0.6352], ["O", 0.0322, 0.7486, 0.6862], ["Sn", 0.5437, 0.5326, 0.7772], ["O", 0.1697, 0.57, 0.6882], ["O", 0.1507, 0.5654, 0.8609], ["O", 0.5029, 0.4957, 0.9648], ["O", 0.0033, 0.0123, 0.6374], ["O", 0.5038, 0.0107, 0.965], ["O", 0.1887, 0.8374, 0.6363], ["O", 0.8373, 0.1778, 0.9664], ["Sn", 0.053, 0.394, 0.6651], ["O", 0.298, 0.3191, 0.6917], ["O", 0.3635, 0.4349, 0.8826], ["O", 0.222, 0.0052, 0.7442], ["O", 0.0055, 0.6508, 0.9032], ["Sn", 0.7002, 0.4459, 0.7214], ["Sn", 0.3233, 0.9882, 0.9365], ["O", 0.7689, 0.5076, 0.682], ["O", 0.0053, 0.5049, 0.6369], ["O", 0.8344, 0.9359, 0.8252], ["O", 0.597, 0.7368, 0.7847], ["Sn", 0.7182, 0.2157, 0.7753], ["Sn", 0.2489, 0.2579, 0.8061], ["O", 0.4503, 0.9205, 0.8066], ["O", 0.7573, 0.3064, 0.7368], ["O", 0.0988, 0.4236, 0.9152], ["O", 0.9979, 0.5, 0.9645], ["Sn", 0.4467, 0.0725, 0.8339], ["O", 0.0263, 0.6364, 0.8227], ["O", 0.8952, 0.629, 0.7384], ["O", 0.0961, 0.1828, 0.8983], ["O", 0.4614, 0.4195, 0.8152], ["O", 0.3346, 0.6547, 0.9625], ["O", 0.3106, 0.1681, 0.6381], ["O", 0.8182, 0.9087, 0.8864], ["O", 0.0797, 0.1537, 0.7803], ["Sn", 0.0086, 0.1986, 0.9373], ["O", 0.51, 0.6831, 0.6853], ["O", 0.8476, 0.6797, 0.6373], ["O", 0.8218, 0.7775, 0.6913], ["O", 0.1164, 0.0417, 0.7009], ["O", 0.6075, 0.2356, 0.8083], ["Sn", 0.7807, 0.2453, 0.878], ["O", 0.8081, 0.6258, 0.9626], ["Sn", 0.995, 0.0124, 0.8637], ["Sn", 0.5384, 0.0606, 0.7131], ["Sn", 0.3073, 0.9342, 0.7748], ["O", 0.0325, 0.8603, 0.852], ["O", 0.726, 0.5262, 0.7912], ["Sn", 0.5168, 0.6669, 0.9435], ["O", 0.4906, 0.2487, 0.8582], ["O", 0.6446, 0.8158, 0.6361], ["O", 0.8522, 0.8998, 0.7408], ["O", 0.1667, 0.3408, 0.6358], ["O", 0.5087, 0.0635, 0.7568], ["O", 0.3168, 0.8882, 0.8582], ["O", 0.3582, 0.3397, 0.7637], ["Si", 0.5049, 0.6745, 0.6506], ["Sn", 0.958, 0.6368, 0.7809], ["O", 0.676, 0.1754, 0.6827], ["Sn", 0.67, 0.4653, 0.9357], ["Sn", 0.6552, 0.7149, 0.8775], ["O", 0.536, 0.7785, 0.8514], ["O", 0.9916, 0.0282, 0.9613]]}, "definitions": "The barrier for holes is the channel's valence edge less the insulator's, and that for electrons is the insulator's conduction edge less the channel's. By our own rule, the glass's valence edge passes over one filled level for every 20 anions, which in oxides usually puts it 0.2 to 0.7 eV under the highest, and with nitrogen can put it further. Its conduction edge passes over up to as many empty levels that are spread over fewer than ten atoms.", "run_times": ["r²SCAN and HSE06 on the channel's crystal (8 atoms): 8 s on 16 vCPUs (Intel Xeon).", "melt, quench and vibrations of the glass with PET-MAD, 6 runs (111 atoms): 1,186 to 2,713 s each on 4 vCPUs (AMD EPYC, Intel Xeon).", "r²SCAN relaxation of the glass in the DFT code, 6 runs (111 atoms): 157 to 743 s each on 16 vCPUs (AMD EPYC, Intel Xeon).", "levels of the glass in the DFT code, once with HSE06 and twice with dielectric-dependent PBE0, 6 runs (111 atoms): 330 to 728 s each on 16 vCPUs (AMD EPYC, Intel Xeon).", "melt and quench of the insulator on the channel with PET-MAD, 10 runs (282 atoms): 537 to 2,251 s each on 16 vCPUs (AMD EPYC, Intel Xeon).", "r²SCAN relaxation of the stack in the DFT code, 10 runs (378 atoms): 231 to 531 s each on 16 vCPUs (Intel Xeon)."]}